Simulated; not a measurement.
{"formula": "Sb8Se3S9", "space_group": "P-1", "property": "point defect", "of": {"defect": "Se on Sb's site", "site": ["Sb", "2i", 0.3606, 0.168, 0.473]}, "method": {"name": "DD-RSH-CAM supercell at one k-point, with the atoms held where r²SCAN+rVV10 left them after a search in PBEsol, and corrected for its size", "program": "VASP 6.6.1, with our DFT code for the band gap and the permittivities, and pydefect 0.10.1 for the correction", "known_error": "This sort of defect wasn't checked systematically, but donors' levels deeper than 0.1 eV were 0.4 eV from measured ones on average, and anion vacancies' 0.2 eV."}, "notes": ["Charges from +1 to −1 were calculated, in a supercell of 80 atoms whose images lie 12.2 Å apart. There, at one mean-value k-point, away from Γ, VASP relaxed twelve defect structures with PBEsol, and then, with r²SCAN+rVV10, the best at each charge that the defect held. A relaxation stops, often at its first step in the second functional, once it is predicted to gain under 4 meV more in the first or 8 meV in the second, and that gain is counted. One that runs out of steps may have up to 50 meV left. The size correction (after Kumagai and Oba) uses a static permittivity of 12 to 106 by axis. Of three sites it is on the one that is lowest at a charge of +1, by 0.04 and 0.13 eV in PBEsol. Its other charges were started only there, and on another site its levels may differ. Of the eight sites that Sb has, only three were calculated.", "VASP then ran DD-RSH-CAM on four of the defect's structures and on the perfect cell, with the atoms held. Those are the states that were stable in r²SCAN or might become so, and the hybrid hasn't tested any other charge. The valence-band top is the perfect cell's highest level, moved by r²SCAN's step from its k-point to the true top, and the gap of 1.7 eV is DD-RSH-CAM's by our DFT code. These values leave out spin–orbit coupling, which narrows the ground state's gap by 0.04 eV. DD-RSH-CAM's share of exact exchange falls from 100% at short range to 8% at long range, which is the inverse of the crystal's electronic permittivity, and is half way between at 0.4 Å.", "Only the nearest neighbours are listed, so longer bonds may be left out.", "The remaining notes are on the crystal's structure and ground state.", "The gap in r²SCAN+rVV10 is typically 20 to 30% too narrow, by our tests."], "structure": {"cell": {"a": 7.746, "b": 11.295, "c": 12.222, "alpha": 90.31, "beta": 108.35, "gamma": 90}, "sites": [["Sb", "2i", 0.0511, 0.4671, 0.3536], ["Sb", "2i", 0.113, 0.3342, 0.9701], ["Sb", "2i", 0.1396, 0.8228, 0.5312], ["Sb", "2i", 0.2049, 0.96, 0.1508], ["Sb", "2i", 0.3083, 0.0334, 0.8532], ["Sb", "2i", 0.3606, 0.168, 0.473], ["Sb", "2i", 0.3928, 0.6721, 0.0293], ["Sb", "2i", 0.4448, 0.5336, 0.6462], ["Se", "2i", 0.0186, 0.1958, 0.7832], ["Se", "2i", 0.0961, 0.8691, 0.944], ["Se", "2i", 0.2711, 0.3048, 0.2863], ["S", "2i", 0.0633, 0.0613, 0.3783], ["S", "2i", 0.1461, 0.3757, 0.5458], ["S", "2i", 0.187, 0.5591, 0.1204], ["S", "2i", 0.2284, 0.6893, 0.7044], ["S", "2i", 0.3143, 0.4431, 0.8739], ["S", "2i", 0.3492, 0.6203, 0.4515], ["S", "2i", 0.3983, 0.1231, 0.0468], ["S", "2i", 0.4345, 0.9414, 0.6212], ["S", "2i", 0.4776, 0.8063, 0.2051]], "relaxed_in": "r²SCAN+rVV10", "starting_structure": "an ordered model of a disordered alloy, made by putting other elements into a structure from the Materials Project or the Crystallography Open Database and relaxing it with the learned potential PET-OMat"}, "values": {"host_band_gap_eV": 1.66, "stable_charges": [1, -1], "transition_levels": [{"charges": "+1/-1", "above_valence_band_eV": 0.55, "below_conduction_band_eV": 1.11}]}, "ground_state": {"method": "r²SCAN+rVV10", "program": "our DFT code", "energy_above_hull_meV_per_atom": 4, "magnetic_order": "none"}, "notes_on_the_results": {"notes": ["As the Fermi level rises through the gap, the defect's charge goes from +1 to −1. (+1/−1) lies 0.55 eV above the valence-band top and 1.11 eV below the conduction-band bottom. It takes more than one electron at once (negative U), and there the charge 0 lies 0.23 eV higher.", "Counting from the valence-band top, the study from r²SCAN+rVV10's energies, in HSE06's gap of 1.7 eV, has (+1/−1) at 0.54 eV. That puts (+1/−1) 1.14 eV below HSE06's conduction-band bottom.", "At a charge of +1, it has 2 S at 2.21 Å and 1 Se at 2.42 Å, where Sb had 2 S at 2.54 Å and 1 Se at 2.67 Å, and lies 0.5 Å off the site. At a charge of −1, it has 2 S at 2.24 Å, where Sb had 2 S at 2.54 Å and 1 Se at 2.67 Å (of which 1 Se is now 3.62 Å away and 1 S is now 3.62 Å away), and lies 1.2 Å off the site."]}, "run_times": {"this_property": ["Our DFT code, r²SCAN DFPT permittivity and Born charges with their ground state (40 atoms, 24 k-points, further k-points of its own for the field's response): 9.4 min on 16 vCPUs (AMD EPYC).", "Our DFT code, RPA@r²SCAN dielectric matrix at one q-point with its ground state (40 atoms, 1 k-point, 4,234 empty bands, 100 eV screening cutoff): 5.0 min on 16 vCPUs (AMD EPYC).", "Our DFT code, DD-RSH-CAM single point (40 atoms, 6 k-points): 4.3 min on 32 vCPUs (AMD EPYC).", "Our DFT code, DD-RSH-CAM's screened stand-in single point with band energies (40 atoms, 6 k-points, bands at 5 k-points): 8.9 min on 32 vCPUs (AMD EPYC).", "Our DFT code, r²SCAN single point, 2 runs (40 atoms): 12 s (12 k-points) and 31 s (45 k-points) on 16 vCPUs (AMD EPYC).", "Our DFT code, r²SCAN single point with band energies, 6 runs (40 atoms): from 18 s (12 k-points, bands at 15 k-points) to 62 s (12 k-points, bands at 69 k-points) on 16 vCPUs (AMD EPYC), summing to 3.8 min.", "Our DFT code, HSE06 single point with band energies (40 atoms, 6 k-points, bands at 5 k-points): 7.8 min on 32 vCPUs (AMD EPYC).", "Our DFT code, r²SCAN DFPT Γ-point phonons, permittivity and Born charges with their ground state (40 atoms, 24 k-points, further k-points of its own for the field's response): 13 min on 16 vCPUs (AMD EPYC).", "Our DFT code, r²SCAN DFPT Γ-point phonons with their ground state (40 atoms, 90 k-points): 33 min on 16 vCPUs (AMD EPYC).", "pydefect, finite-size charge corrections, 22 runs: 2 to 6 s each on 4 vCPUs (AMD EPYC), summing to 73 s.", "Its runs, timed or not, include those on the perfect crystal, and the semilocal search for the defect's structures."]}}